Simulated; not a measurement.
{"formula": "Pb4Zn2Si3O11(SO4)", "space_group": "P2_1", "property": "orbital make-up of the electronic states", "method": {"name": "r²SCAN, with Löwdin's projections of the states", "program": "our DFT code", "known_error": "In our tests on 61 crystals, our DFT code and VASP agreed within 0.05 eV on a centre and 1 point on a share nine times in ten, but another choice of orbitals often changes a share by 10 to 60% of itself, and typically moves a centre by 0.1 eV, or by 0.3 for an early metal's d and 0.7 for a metal's p."}, "notes": ["Our DFT code projects the states on free atoms' orbitals, made orthogonal by Löwdin's method, and our own script averages over energy, so counts and shares are approximate.", "A shell's centre is the mean energy of the middle 80% of its filled states, over all its element's atoms, and its marks are the means around their 10% and 90% points. Its count includes its share of the bonds, so a formally empty shell has one too.", "What a shell has below the lowest energy that is counted, as in the 2s bands of N, O and F, is left out, so its count can be short.", "In our tests against measurement (in arXiv:1505.05245 and arXiv:2007.11150), r²SCAN put the d states of Zn and Cd 1.6 to 3.2 eV too high.", "Energies are from the valence-band top, and states are counted down to −12 eV, or −17 for Pb 6s and Zn 3d. A shell may have gaps between its marks, so its centre is a mean and needn't be a level. Weight in a distant band can pull a mark far out, and the centre too.", "The shares of the highest filled and the lowest empty state are means over any states that are degenerate with them. Those within 0.3 eV can differ, since a flatter band nearby can outweigh that state.", "The rest of the states lies in shells that aren't named, such as most elements' outer s, or in no orbital, as between the atoms. Most metals' empty p shells aren't projected on, so their neighbours' counts and shares take in part of that weight.", "These states are calculated without spin–orbit coupling, which would split Pb 6p.", "The remaining notes are on the crystal's structure and ground state.", "The gap in r²SCAN is typically 20 to 30% too narrow, by our tests.", "With spin–orbit coupling a gap in r²SCAN is usually too narrow, so it needn't be nearer the real one than the gap without."], "caution": "The crystal's structure or ground state is in some doubt; see the notes after the results.", "structure": {"cell": {"a": 11.342, "b": 5.259, "c": 12.631, "beta": 108.06}, "sites": [["Pb", "2a", 0.0434, 0, 0.386], ["Pb", "2a", 0.2335, 0.3416, 0.9378], ["Pb", "2a", 0.3161, 0.47, 0.6285], ["Pb", "2a", 0.3483, 0.4561, 0.2832], ["Zn", "2a", 0.1398, 0.9343, 0.1127], ["Zn", "2a", 0.4199, 0.9618, 0.8534], ["Si", "2a", 0.0148, 0.4361, 0.1551], ["Si", "2a", 0.1386, 0.0122, 0.6837], ["Si", "2a", 0.4232, 0.9726, 0.1244], ["S", "2a", 0.3525, 0.9422, 0.468], ["O", "2a", 0.0216, 0.0449, 0.7355], ["O", "2a", 0.0288, 0.1318, 0.1688], ["O", "2a", 0.097, 0.1861, 0.5718], ["O", "2a", 0.1008, 0.0239, 0.9527], ["O", "2a", 0.1426, 0.5759, 0.1531], ["O", "2a", 0.1552, 0.7158, 0.6605], ["O", "2a", 0.2608, 0.1399, 0.7734], ["O", "2a", 0.2631, 0.7261, 0.4299], ["O", "2a", 0.283, 0.1829, 0.4304], ["O", "2a", 0.3072, 0.0866, 0.1616], ["O", "2a", 0.3872, 0.0405, 0.9919], ["O", "2a", 0.3962, 0.9358, 0.5921], ["O", "2a", 0.4383, 0.6691, 0.1495], ["O", "2a", 0.4487, 0.6234, 0.8102], ["O", "2a", 0.4542, 0.9185, 0.4203]], "relaxed_in": "r²SCAN", "starting_structure": "a measured one from the Crystallography Open Database"}, "values": {"filled_shells": {"Pb 6s": {"electrons_per_atom": 1.9, "centre_eV": -5.19, "lower_mark_eV": -7.5, "upper_mark_eV": -0.5}, "Pb 6p": {"electrons_per_atom": 0.9, "centre_eV": -3.32, "lower_mark_eV": -6.0, "upper_mark_eV": -1.1}, "Zn 3d": {"electrons_per_atom": 9.9, "centre_eV": -4.29, "lower_mark_eV": -5.6, "upper_mark_eV": -2.0}, "Si 3p": {"electrons_per_atom": 0.9, "centre_eV": -4.45, "lower_mark_eV": -6.8, "upper_mark_eV": -2.1}, "S 3p": {"electrons_per_atom": 1.2, "centre_eV": -6.48, "lower_mark_eV": -7.1, "upper_mark_eV": -4.9}, "O 2p": {"electrons_per_atom": 5.1, "centre_eV": -3.0, "lower_mark_eV": -6.5, "upper_mark_eV": -0.9}}, "shares_within_0.3_eV_of_the_valence_band_top_percent": {"O 2p": 72, "Pb 6s": 21, "Pb 6p": 3, "Zn 3d": 2, "Si 3p": 1, "the rest": 3}, "shares_within_0.3_eV_of_the_conduction_band_bottom_percent": {"Pb 6p": 67, "O 2p": 9, "Si 3p": 2, "Pb 6s": 1, "the rest": 21}, "shares_of_the_highest_filled_state_percent": {"O 2p": 72, "Pb 6s": 22, "Pb 6p": 2, "Zn 3d": 1, "the rest": 2}, "shares_of_the_lowest_empty_state_percent": {"Pb 6p": 65, "O 2p": 8, "Si 3p": 2, "Pb 6s": 1, "the rest": 24}}, "ground_state": {"method": "r²SCAN", "program": "our DFT code", "energy_above_hull_meV_per_atom": 0, "magnetic_order": "none"}, "notes_on_the_results": {"notes": ["The remaining notes are on the crystal's structure and ground state.", "The ground state's band edges weren't searched for again with spin–orbit coupling, so its gap with that may be too wide."]}, "run_times": {"this_property": ["Our DFT code, r²SCAN single point with density of states (50 atoms, 45 k-points, 330-point k-mesh for the density of states): 6.9 min on 16 vCPUs (AMD EPYC)."]}}